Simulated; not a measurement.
{"formula": "YMg10Ag2", "space_group": "Fmmm", "property": "surface energy and work function", "of": {"face": "(0 1 0)", "terminations": ["2 Mg, with 2 Mg at 0.98 Å and 2 Ag at 1.98 Å beneath it as cut", "YMg2, with 2 Mg at 1.56 Å beneath it as cut"]}, "method": {"name": "r²SCAN on a slab", "program": "dft", "known_error": "In our r²SCAN tests, work functions were 0.2 eV too low on average and up to 0.7 (37 faces of 16 crystals), and five elements' mean surface energies within 21% of measurement; compounds' are untested."}, "notes": ["The surface stress is rough: in our test on one face of a metal, it went from 0.8 to 1.9 N/m with the mesh and the thickness.", "The cut breaks 24.7 Mg–Mg (2.97 to 3.14 Å), 14.8 Y–Mg (3.46 to 3.57 Å) and 4.9 Y–Ag (3.82 Å) bonds per nm², for the two new faces together.", "The slab's two sides differ, so its energy and stress are their means, and any pair of numbers is in the order of the terminations.", "The slab is bare and stoichiometric. A learned potential (PET-OMat) chose its cut and starting positions, from which r²SCAN relaxed it, with its middle held. A reconstruction may have been missed, and no other thickness was tried."], "structure": {"cell": {"a": 5.731, "b": 14.164, "c": 14.131}, "sites": [["Y", "4a", 0, 0, 0], ["Mg", "8d", 0.25, 0, 0.25], ["Mg", "16m", 0, 0.11, 0.3975], ["Mg", "16m", 0, 0.1793, 0.1667], ["Ag", "8e", 0.25, 0.25, 0]], "relaxed_in": "r²SCAN", "starting_structure": "a calculated one from the Alexandria database", "slab": {"atoms": 26, "thickness_A": 14.2, "surface_cell": {"a": 5.73, "b": 7.62, "gamma": 67.9}}}, "values": {"mean_surface_energy_J_per_m2": 0.96, "work_function_eV": [3.53, 3.49], "mean_tensile_surface_stress_averaged_over_directions_N_per_m": 0.6, "outer_atoms_move_out_from_slab_middle_A": [{"Mg": -0.09}, {"Y": -0.43, "Mg": 0.1}]}, "ground_state": {"method": "r²SCAN", "program": "dft", "energy_above_hull_meV_per_atom": 19, "magnetic_order": "none"}, "notes_on_the_results": {"notes": ["Another cut of this face gives 0.96 J/m².", "Another cut of this face gives 0.97 J/m², as the mean of its two sides."]}, "run_times": {"this_property": ["The learned potential PET-OMat, first guess at the structure, which DFT may not use (13 atoms): 5 s on 4 vCPUs (AMD EPYC).", "The learned potential PET-OMat, screening and relaxations of candidate slabs, 3 runs (at most 112 atoms): from 57 s (1 face) to 5.5 min (12 faces) on 16 vCPUs, summing to 7.7 min.", "r²SCAN relaxation in a fixed cell, 7 runs (cell with vacuum): from 30 s (26 atoms, 49 k-points, 3 steps) to 3.7 min (78 atoms, 16 k-points, 4 steps) on 16 vCPUs (Intel Xeon), summing to 9.2 min.", "r²SCAN single point, 12 runs: from 10 s (13 atoms, 10×10×10 k-mesh) to 2.1 min (39 atoms, 60 k-points, cell with vacuum) on 16 vCPUs, summing to 13 min.", "Together these used 7.9 vCPU-hours.", "These runs were for 7 cuts of its faces together."]}}